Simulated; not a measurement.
{"formula": "Rb2FeI4", "space_group": "P2_1", "property": "band gap", "method": {"name": "HSE06, without phonons or spin–orbit coupling, but for the values that name the coupling", "program": "dft", "known_error": "In our tests on 44 magnetic insulators of 3d metals, HSE06 missed the measured gap, mostly an edge of absorption, by 0.7 eV on average, and was usually too wide."}, "notes": ["Excitations within a partly filled d shell can absorb light far below this gap.", "That is with the moments along c, and is only an estimate, since a magnet's band edges may be other states in the two methods.", "Coordinates of k are in the reciprocal axes of the conventional cell.", "The remaining notes are on the crystal's structure and ground state.", "r²SCAN+U+rVV10 can choose the wrong magnetic order, or give one to a crystal that really has none."], "values": {"band_gap_eV": 3.3, "gap_type": "indirect, but nearly direct", "valence_top_at": "zone-boundary point k = (0.5, 0.5, −0.5)", "conduction_bottom_at": "zone-boundary point k = (0, 0.5, 0.5)", "least_direct_gap_eV": 3.32, "least_direct_gap_at": "zone-boundary point k = (0.5, 0.5, −0.5)", "band_gap_with_spin_orbit_eV": 3.18, "sizes_of_the_largest_moments_within_atomic_spheres_μB": {"Fe": 3.58}}, "structure": {"cell": {"a": 7.684, "b": 8.155, "c": 10.189, "beta": 109.64}, "sites": [["Rb", "2a", 0.202, 0, 0.0432], ["Rb", "2a", 0.2796, -0.0058, 0.5785], ["Fe", "2a", 0.2106, 0.5207, 0.7917], ["I", "2a", 0.0008, 0.7548, 0.2684], ["I", "2a", 0.0329, 0.2656, 0.2756], ["I", "2a", 0.3826, 0.5432, 0.0655], ["I", "2a", 0.4169, 0.5263, 0.63]], "relaxed_in": "r²SCAN+U+rVV10 (U = 2.5 eV on Fe)", "starting_structure": "a calculated one from the Materials Project"}, "ground_state": {"method": "r²SCAN+U+rVV10", "program": "dft", "energy_above_hull_meV_per_atom": 0, "band_gap_eV": 2.65, "band_gap_with_spin_orbit_eV": 2.53, "magnetic_order": "antiferromagnetic"}, "notes_on_the_results": {"notes": ["The gap with spin–orbit coupling is HSE06's, less the 0.12 eV that the coupling takes from the gap in r²SCAN+U+rVV10 on this structure."]}, "run_times": {"this_property": ["HSE06 single point with band energies (14 atoms, 18 k-points, bands at 7 k-points, spin-polarised): 2.6 min on 32 vCPUs (AMD EPYC)."]}}